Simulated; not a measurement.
{"material": "MoB on Ga₂AsP(001)", "family": "metallic compounds on III–V and II–VI semiconductors", "design": {"semiconductor": "Ga2AsP", "face": "(001)", "contact": "MoB"}, "name": "MoB on Ga₂AsP(001)", "semiconductor": "Ga2AsP", "semiconductor_face": "(001)", "contact": "MoB", "contact_structure": "relaxed from COD 9008953", "contact_space_group": "I4_1/amd", "spin": "none, so any magnetic order is left out", "terminating_element": null, "segregated_element": null, "method": "Periodic cells of alternating semiconductor and contact, each with two interfaces and its own orientation of the contact, which takes the strain. The learned potential PET-MAD chose each cell's endings and arrangement. Our DFT code then relaxed all but the semiconductor's middle in r²SCAN (PAW, 480 eV). A barrier joins r²SCAN's Fermi level to the bulk's HSE06 band edges through the electrostatic potential in that middle, with spin–orbit coupling in the valence edge. It and the interface energy are means of the cell's two interfaces. The interface energy is against the bulk semiconductor and the strained contact, whose strain energy is the learned potential's, at the chemical potentials given, which are in the middle of any range that is left free, and against the pure element for any added atoms. That with no reservoir has each cell at the potentials that favour it least, of those that the two crystals allow with the difference between the two mixed elements held as given. A relaxation has settled once its forces are under 0.12 eV/Å and the next step promises under 0.03 eV, or once they are under 0.35 eV/Å and two steps have gained under 0.03 eV.", "check_against_measurements": {"summary": "This method failed its comparison with measurements on such contacts. Against 47 published barriers of cleanly laid contacts on III–V crystals, nearly all pure metals and two on an antimony-covered face, it was 0.30 eV off (root mean square), and 0.19 eV too low on average. The difference between two contacts on one crystal was 0.22 eV off, which is worse than the 0.17 eV of predicting none, though the difference between two semiconductors under one metal did beat that. These compounds, the ordered alloys and interface energies are unchecked. So these values are this method's, and aren't known to be a real contact's.", "properties": {}}, "notes": ["with one cell, the barrier is that of the arrangement found, and another search could give a different one", "arsenic's chemical potential is against its layers as r²SCAN relaxed them, which lie much further apart than in grey arsenic", "every interface is clean and at 0 K; the search lets the outer 3 to 4 Å of each crystal mix, which for a reactive metal can take up most or all of the contact, as that may be only 11 Å thick", "the search is short and can miss the lowest arrangement, and the barriers have no image lowering or band bending", "the k-mesh is shifted to leave out the zone's centre, so states at a band's very edge aren't sampled; a negative barrier means that the Fermi level lies in the band, and its size is rough", "VASP supplied the band edges' small steps from the k-mesh to the true extrema, and the spin–orbit shift", "the two mixed elements' chemical potentials differ as the energies of formation of GaAs and GaP do, or as nearly as the contact allows", "Ga₂AsP is an ordered crystal, which stands for the alloy with equal parts"], "caution": "Some of these results are doubtful; see the notes after them.", "electron_barrier_eV": 1.1, "hole_barrier_eV": 0.7, "hse06_band_gap_eV": 1.81, "interface_energy_J_per_m2": 1.86, "interface_energy_with_no_reservoir_J_per_m2": 2.23, "values_are": "means over the cells", "cells_without_a_result": 0, "barrier_standard_error_eV": 0.14, "barrier_standard_error_is": "from the 0.14 eV by which such a contact's cells usually scatter", "chemical_potentials_against_the_elements_eV": {"Ga": -0.44, "As": -0.44, "P": -0.59, "Mo": -0.53, "B": -0.53}, "cells": [{"contact_face": "(001)", "contact_strains_percent": [-0.3, -0.3], "area_angstrom2": 77.2, "formula": "As26B64Ga45Mo64P27", "electron_barrier_eV": 1.1, "hole_barrier_eV": 0.7, "interface_energy_J_per_m2": 1.86, "k_mesh": [4, 4, 1], "largest_force_eV_per_angstrom": 0.105, "relaxation_settled": true, "thickest_mixed_layer_angstrom": 0.0, "contact_atoms": 128, "contact_atoms_over_3.6_angstrom_from_the_semiconductors": 89, "structure_from_the_learned_potential": {"lattice_angstrom": [[-7.861, 3.931, 0.0], [-3.93, -7.861, 0.0], [-2.939, 1.96, 43.921]], "species": ["Mo", "Mo", "Mo", "Mo", "Mo", "Mo", "Mo", "Mo", "B", "B", "B", "B", "B", "B", "B", "B", "B", "B", "B", "B", "B", "B", "B", "B", "Mo", "Mo", "Mo", "Mo", "Mo", "Mo", "Mo", "Mo", "P", "P", "P", "P", "As", "P", "P", "Ga", "Ga", "Ga", "Ga", "Ga", "As", "As", "As", "As", "As", "Ga", "Ga", "Ga", "Ga", "Ga", "P", "P", "P", "P", "P", "Ga", "Ga", "Ga", "Ga", "Ga", "As", "As", "As", "As", "As", "Ga", "Ga", "Ga", "Ga", "Ga", "P", "P", "P", "P", "P", "Ga", "Ga", "Ga", "Ga", "Ga", "As", "As", "As", "As", "As", "Ga", "Ga", "Ga", "Ga", "Ga", "P", "P", "P", "P", "P", "Ga", "Ga", "Ga", "Ga", "Ga", "As", "As", "As", "As", "As", "Ga", "Ga", "Ga", "Ga", "Ga", "P", "P", "P", "P", "P", "Ga", "Ga", "Ga", "Ga", "Ga", "As", "As", "As", "As", "As", "P", "Mo", "Mo", "Mo", "Mo", "Mo", "Mo", "Mo", "Mo", "B", "B", "B", "B", "B", "B", "B", "B", "B", "B", "B", "B", "B", "B", "B", "B", "Mo", "Mo", "Mo", "Mo", "Mo", "Mo", "Mo", "Mo", "Mo", "Mo", "Mo", "Mo", "Mo", "Mo", "Mo", "Mo", "B", "B", "B", "B", "B", "B", "B", "B", "B", "B", "B", "B", "B", "B", "B", "B", "Mo", "Mo", "Mo", "Mo", "Mo", "Mo", "Mo", "Mo", "Mo", "Mo", "Mo", "Mo", "Mo", "Mo", "Mo", "Mo", "B", "B", "B", "B", "B", "B", "B", "B", "B", "B", "B", "B", "B", "B", "B", "B", "Mo", "Mo", "Mo", "Mo", "Mo", "Mo", "Mo", "Mo"], "cartesian_positions_angstrom": [[-9.342, 0.513, -16.872], [-2.458, -0.51, -16.873], [-11.3, -3.449, -16.864], [-4.43, -4.409, -16.863], [-6.397, 1.492, -16.861], [-5.401, -1.49, -16.861], [-7.392, -5.395, -16.853], [-8.338, -2.464, -16.853], [-5.411, -6.402, -16.226], [-10.321, -1.46, -16.225], [-7.368, -0.486, -16.202], [-4.432, 0.484, -16.201], [-8.361, 2.461, -16.103], [-3.44, -2.462, -16.101], [-6.386, -3.432, -16.097], [-9.345, -4.43, -16.098], [-3.935, -5.896, -15.242], [-2.972, 0.999, -15.237], [-8.826, -0.999, -15.236], [-5.9, -0.0, -15.231], [-1.97, -1.966, -15.165], [-7.867, -3.93, -15.137], [-6.919, 2.942, -15.135], [-4.883, -2.942, -15.133], [-7.888, 0.913, -14.409], [-5.895, -4.926, -14.411], [-9.834, -2.934, -14.411], [-3.908, -0.912, -14.406], [-1.05, 0.047, -14.384], [-2.891, -3.978, -14.38], [-6.809, -1.934, -14.343], [-4.99, 1.937, -14.341], [-3.934, -5.899, -13.186], [-2.969, 1.02, -13.089], [-8.831, -1.022, -13.086], [-5.898, 0.001, -12.891], [-1.96, -1.963, -12.849], [-6.163, -3.477, -12.46], [-9.573, -4.386, -12.459], [-4.041, -3.806, -11.483], [-7.756, 3.806, -11.464], [-4.071, 0.075, -11.137], [-7.718, -0.088, -11.138], [-7.867, -3.935, -10.985], [-3.93, -5.896, -9.929], [-7.893, 1.96, -9.804], [-3.895, -1.972, -9.808], [-7.872, -5.9, -9.612], [-7.85, -1.972, -9.61], [-9.906, -1.932, -8.328], [-5.815, -5.932, -8.33], [-1.965, -1.967, -8.323], [-5.956, 1.972, -8.277], [-5.832, -1.977, -8.28], [-9.852, -3.907, -6.966], [-1.986, -3.919, -6.962], [-5.87, -3.959, -6.966], [-5.896, -0.003, -6.947], [-1.946, -0.015, -6.962], [-7.861, -3.931, -5.61], [-7.861, 0.0, -5.61], [-3.93, -3.931, -5.61], [-3.93, 0.0, -5.61], [0.0, 0.0, -5.61], [-7.861, -1.965, -4.171], [-7.861, 1.965, -4.171], [-3.93, -1.965, -4.171], [-3.93, 1.965, -4.171], [-3.93, -5.896, -4.171], [-9.826, -1.965, -2.731], [-1.965, -1.965, -2.731], [-5.896, -1.965, -2.731], [-5.896, 1.965, -2.731], [-5.896, -5.896, -2.731], [-9.826, -3.931, -1.39], [-1.965, -3.931, -1.39], [-5.896, -3.931, -1.39], [-5.896, 0.0, -1.39], [-1.965, 0.0, -1.39], [-7.861, -3.931, -0.048], [-7.861, 0.0, -0.048], [-3.93, -3.931, -0.048], [-3.93, 0.0, -0.048], [0.0, 0.0, -0.048], [-7.861, -1.965, 1.39], [-7.861, 1.965, 1.39], [-3.93, -1.965, 1.39], [-3.93, 1.965, 1.39], [-3.93, -5.896, 1.39], [-9.826, -1.965, 2.83], [-1.965, -1.965, 2.83], [-5.896, -1.965, 2.83], [-5.896, 1.965, 2.83], [-5.896, -5.896, 2.83], [-9.826, -3.931, 4.172], [-1.965, -3.931, 4.172], [-5.896, -3.931, 4.172], [-5.896, 0.0, 4.172], [-1.965, 0.0, 4.172], [-7.861, -3.931, 5.513], [-7.861, 0.0, 5.513], [-3.93, -3.931, 5.513], [-3.93, 0.0, 5.513], [0.0, 0.0, 5.513], [-7.857, -1.938, 6.964], [-7.907, 1.928, 6.956], [-3.937, -1.995, 6.964], [-3.931, 1.965, 6.944], [-3.885, -5.86, 6.957], [-5.926, 1.86, 8.34], [-5.866, -5.788, 8.341], [-5.897, -1.965, 8.406], [-1.997, -2.088, 8.436], [-9.796, -1.838, 8.437], [-9.815, -3.951, 9.506], [-1.979, 0.021, 9.508], [-5.98, -0.07, 9.821], [-5.816, -3.86, 9.823], [-9.826, 0.002, 10.032], [-7.863, 3.931, 10.736], [-3.888, 0.102, 10.873], [-7.908, -4.037, 10.871], [-3.962, -3.852, 11.559], [-7.829, -0.083, 11.563], [-4.42, -6.135, 12.279], [-7.368, 2.207, 12.28], [-3.932, 1.962, 12.64], [-2.831, -1.129, 12.774], [-8.955, -2.802, 12.775], [-5.897, -1.964, 13.019], [-5.927, -6.825, 14.249], [-5.862, 2.895, 14.251], [-3.933, -2.915, 14.273], [-7.853, -1.013, 14.276], [-6.933, -3.896, 14.293], [-4.856, -0.033, 14.296], [-2.965, -5.898, 14.322], [-8.823, 1.968, 14.323], [-9.826, -0.001, 14.995], [-4.927, -4.885, 15.009], [-6.864, 0.953, 15.012], [-11.791, -3.932, 15.011], [-5.895, -1.966, 15.073], [-2.932, -0.977, 15.099], [-8.859, -2.955, 15.101], [-7.861, -5.896, 15.105], [-4.435, -6.384, 15.999], [-7.353, 2.452, 16.0], [-5.404, -3.448, 16.015], [-6.383, -0.484, 16.017], [-2.466, -2.474, 16.045], [-9.322, -1.459, 16.045], [-3.445, 0.489, 16.062], [-8.343, -4.421, 16.064], [-1.468, -0.486, 16.734], [-10.318, -3.447, 16.736], [-3.439, -4.425, 16.737], [-8.346, 0.492, 16.738], [-6.38, -5.404, 16.749], [-5.405, 1.471, 16.75], [-7.356, -2.456, 16.754], [-4.429, -1.477, 16.754], [-7.368, 2.455, 18.552], [-8.347, -4.421, 18.559], [-9.332, -1.474, 18.554], [-6.383, -0.49, 18.555], [-3.437, 0.49, 18.558], [-4.417, -6.387, 18.552], [-5.402, -3.442, 18.554], [-2.452, -2.458, 18.553], [-8.351, 0.489, 19.26], [-5.403, 1.473, 19.262], [-10.315, -3.442, 19.258], [-7.367, -2.458, 19.263], [-4.419, -1.478, 19.262], [-1.472, -0.493, 19.258], [-6.384, -5.408, 19.262], [-3.436, -4.424, 19.26], [-6.877, 0.982, 20.291], [-7.859, -5.898, 20.293], [-8.842, -2.949, 20.292], [-5.893, -1.967, 20.292], [-2.945, -0.985, 20.291], [-11.789, -3.932, 20.288], [-4.91, -4.916, 20.291], [-9.824, -0.002, 20.29], [-8.84, 1.965, 20.996], [-9.825, -4.914, 20.997], [-10.806, -1.966, 20.996], [-7.858, -0.982, 20.997], [-4.911, -0.001, 20.998], [-5.891, -6.879, 20.997], [-6.874, -3.931, 20.998], [-3.927, -2.949, 20.997], [-9.822, -0.004, 22.799], [-6.875, 0.979, 22.798], [-11.788, -3.931, 22.798], [-8.841, -2.949, 22.799], [-5.893, -1.966, 22.797], [-2.944, -0.983, 22.797], [-7.856, -5.899, 22.797], [-4.908, -4.917, 22.799], [-7.859, -0.988, 23.505], [-4.91, -0.004, 23.503], [-9.825, -4.917, 23.504], [-6.876, -3.934, 23.505], [-3.926, -2.952, 23.504], [-8.841, 1.962, 23.504], [-5.892, -6.882, 23.505], [-10.806, -1.969, 23.507], [-8.349, 0.486, 24.538], [-5.401, 1.47, 24.535], [-10.315, -3.445, 24.541], [-7.365, -2.463, 24.54], [-4.418, -1.478, 24.535], [-1.47, -0.495, 24.538], [-6.384, -5.408, 24.54], [-3.434, -4.426, 24.542], [-9.328, -1.48, 25.241], [-6.382, -0.496, 25.238], [-7.366, 2.451, 25.237], [-8.349, -4.427, 25.235], [-5.397, -3.442, 25.235], [-2.45, -2.46, 25.237], [-3.434, 0.487, 25.237], [-4.418, -6.391, 25.24]]}, "structure_relaxed_in_r2scan": {"lattice_angstrom": [[-7.861, 3.931, 0.0], [-3.93, -7.861, 0.0], [-2.943, 1.966, 43.934]], "species": ["Mo", "Mo", "Mo", "Mo", "Mo", "Mo", "Mo", "Mo", "B", "B", "B", "B", "B", "B", "B", "B", "B", "B", "B", "B", "B", "B", "B", "B", "Mo", "Mo", "Mo", "Mo", "Mo", "Mo", "Mo", "Mo", "P", "P", "P", "P", "As", "P", "P", "Ga", "Ga", "Ga", "Ga", "Ga", "As", "As", "As", "As", "As", "Ga", "Ga", "Ga", "Ga", "Ga", "P", "P", "P", "P", "P", "Ga", "Ga", "Ga", "Ga", "Ga", "As", "As", "As", "As", "As", "Ga", "Ga", "Ga", "Ga", "Ga", "P", "P", "P", "P", "P", "Ga", "Ga", "Ga", "Ga", "Ga", "As", "As", "As", "As", "As", "Ga", "Ga", "Ga", "Ga", "Ga", "P", "P", "P", "P", "P", "Ga", "Ga", "Ga", "Ga", "Ga", "As", "As", "As", "As", "As", "Ga", "Ga", "Ga", "Ga", "Ga", "P", "P", "P", "P", "P", "Ga", "Ga", "Ga", "Ga", "Ga", "As", "As", "As", "As", "As", "P", "Mo", "Mo", "Mo", "Mo", "Mo", "Mo", "Mo", "Mo", "B", "B", "B", "B", "B", "B", "B", "B", "B", "B", "B", "B", "B", "B", "B", "B", "Mo", "Mo", "Mo", "Mo", "Mo", "Mo", "Mo", "Mo", "Mo", "Mo", "Mo", "Mo", "Mo", "Mo", "Mo", "Mo", "B", "B", "B", "B", "B", "B", "B", "B", "B", "B", "B", "B", "B", "B", "B", "B", "Mo", "Mo", "Mo", "Mo", "Mo", "Mo", "Mo", "Mo", "Mo", "Mo", "Mo", "Mo", "Mo", "Mo", "Mo", "Mo", "B", "B", "B", "B", "B", "B", "B", "B", "B", "B", "B", "B", "B", "B", "B", "B", "Mo", "Mo", "Mo", "Mo", "Mo", "Mo", "Mo", "Mo"], "cartesian_positions_angstrom": [[-9.345, 0.504, -16.911], [-2.449, -0.506, -16.913], [-11.306, -3.443, -16.892], [-4.426, -4.423, -16.892], [-6.393, 1.482, -16.882], [-5.407, -1.489, -16.884], [-7.385, -5.408, -16.875], [-8.341, -2.456, -16.874], [-5.408, -6.409, -16.221], [-10.32, -1.455, -16.221], [-7.37, -0.48, -16.203], [-4.428, 0.475, -16.205], [-8.355, 2.458, -16.128], [-3.443, -2.462, -16.129], [-6.385, -3.433, -16.109], [-9.344, -4.43, -16.111], [-3.934, -5.898, -15.233], [-2.968, 0.988, -15.239], [-8.83, -0.992, -15.237], [-5.899, -0.004, -15.232], [-1.969, -1.967, -15.193], [-7.864, -3.932, -15.145], [-6.909, 2.949, -15.143], [-4.889, -2.952, -15.142], [-7.886, 0.933, -14.428], [-5.899, -4.935, -14.426], [-9.83, -2.931, -14.426], [-3.912, -0.936, -14.431], [-1.047, 0.025, -14.41], [-2.893, -3.961, -14.406], [-6.824, -1.947, -14.349], [-4.976, 1.945, -14.352], [-3.933, -5.903, -13.174], [-2.992, 1.024, -13.071], [-8.809, -1.026, -13.07], [-5.896, -0.005, -12.849], [-1.96, -1.963, -12.805], [-6.144, -3.5, -12.452], [-9.586, -4.366, -12.453], [-4.033, -3.822, -11.434], [-7.757, 3.82, -11.419], [-4.101, 0.064, -11.128], [-7.694, -0.064, -11.131], [-7.864, -3.932, -10.987], [-3.93, -5.895, -9.917], [-7.886, 1.961, -9.774], [-3.905, -1.967, -9.779], [-7.862, -5.903, -9.605], [-7.861, -1.96, -9.608], [-9.905, -1.933, -8.31], [-5.817, -5.929, -8.31], [-1.967, -1.966, -8.302], [-5.936, 1.98, -8.259], [-5.855, -1.982, -8.263], [-9.848, -3.904, -6.951], [-1.983, -3.919, -6.95], [-5.874, -3.958, -6.952], [-5.895, -0.002, -6.94], [-1.948, -0.013, -6.95], [-7.861, -3.931, -5.61], [-7.861, 0.0, -5.61], [-3.93, -3.931, -5.61], [-3.93, 0.0, -5.61], [0.0, 0.0, -5.61], [-7.861, -1.965, -4.171], [-7.861, 1.965, -4.171], [-3.93, -1.965, -4.171], [-3.93, 1.965, -4.171], [-3.93, -5.896, -4.171], [-9.826, -1.965, -2.731], [-1.965, -1.965, -2.731], [-5.896, -1.965, -2.731], [-5.896, 1.965, -2.731], [-5.896, -5.896, -2.731], [-9.826, -3.931, -1.39], [-1.965, -3.931, -1.39], [-5.896, -3.931, -1.39], [-5.896, 0.0, -1.39], [-1.965, 0.0, -1.39], [-7.861, -3.931, -0.048], [-7.861, 0.0, -0.048], [-3.93, -3.931, -0.048], [-3.93, 0.0, -0.048], [0.0, 0.0, -0.048], [-7.861, -1.965, 1.39], [-7.861, 1.965, 1.39], [-3.93, -1.965, 1.39], [-3.93, 1.965, 1.39], [-3.93, -5.896, 1.39], [-9.826, -1.965, 2.83], [-1.965, -1.965, 2.83], [-5.896, -1.965, 2.83], [-5.896, 1.965, 2.83], [-5.896, -5.896, 2.83], [-9.826, -3.931, 4.172], [-1.965, -3.931, 4.172], [-5.896, -3.931, 4.172], [-5.896, 0.0, 4.172], [-1.965, 0.0, 4.172], [-7.861, -3.931, 5.513], [-7.861, 0.0, 5.513], [-3.93, -3.931, 5.513], [-3.93, 0.0, 5.513], [0.0, 0.0, 5.513], [-7.854, -1.944, 6.952], [-7.9, 1.936, 6.952], [-3.938, -1.987, 6.952], [-3.931, 1.965, 6.944], [-3.892, -5.866, 6.952], [-5.923, 1.863, 8.349], [-5.869, -5.794, 8.349], [-5.896, -1.966, 8.397], [-1.995, -2.093, 8.424], [-9.796, -1.836, 8.424], [-9.811, -3.938, 9.504], [-1.982, 0.009, 9.507], [-5.981, -0.07, 9.81], [-5.811, -3.861, 9.81], [-9.826, 0.0, 10.001], [-7.86, 3.931, 10.735], [-3.901, 0.106, 10.869], [-7.893, -4.039, 10.866], [-3.953, -3.819, 11.518], [-7.838, -0.111, 11.517], [-4.418, -6.116, 12.264], [-7.37, 2.185, 12.263], [-3.93, 1.967, 12.592], [-2.8, -1.118, 12.788], [-8.987, -2.814, 12.788], [-5.893, -1.969, 12.942], [-5.927, -6.828, 14.254], [-5.86, 2.895, 14.251], [-3.929, -2.941, 14.285], [-7.857, -0.99, 14.287], [-6.907, -3.891, 14.289], [-4.88, -0.041, 14.29], [-2.968, -5.887, 14.339], [-8.82, 1.955, 14.337], [-9.824, -0.001, 15.004], [-4.92, -4.898, 15.006], [-6.868, 0.964, 15.005], [-11.789, -3.931, 15.024], [-5.894, -1.966, 15.061], [-2.938, -0.984, 15.106], [-8.85, -2.949, 15.106], [-7.859, -5.898, 15.113], [-4.436, -6.388, 16.003], [-7.352, 2.455, 16.001], [-5.407, -3.444, 16.011], [-6.381, -0.489, 16.013], [-2.467, -2.478, 16.046], [-9.319, -1.455, 16.048], [-3.454, 0.483, 16.066], [-8.334, -4.417, 16.064], [-1.476, -0.483, 16.751], [-10.31, -3.455, 16.75], [-3.444, -4.412, 16.747], [-8.344, 0.483, 16.747], [-6.383, -5.4, 16.762], [-5.406, 1.47, 16.763], [-7.356, -2.457, 16.78], [-4.43, -1.48, 16.781], [-7.373, 2.455, 18.546], [-8.353, -4.421, 18.55], [-9.332, -1.473, 18.553], [-6.387, -0.494, 18.555], [-3.434, 0.488, 18.552], [-4.414, -6.386, 18.548], [-5.4, -3.439, 18.553], [-2.454, -2.461, 18.551], [-8.352, 0.487, 19.261], [-5.402, 1.471, 19.261], [-10.316, -3.442, 19.259], [-7.371, -2.456, 19.268], [-4.418, -1.476, 19.267], [-1.472, -0.489, 19.26], [-6.384, -5.406, 19.262], [-3.435, -4.422, 19.261], [-6.877, 0.984, 20.288], [-7.859, -5.897, 20.286], [-8.844, -2.951, 20.294], [-5.894, -1.968, 20.296], [-2.944, -0.984, 20.292], [-11.79, -3.932, 20.284], [-4.911, -4.916, 20.29], [-9.824, -0.001, 20.294], [-8.843, 1.967, 20.998], [-9.827, -4.915, 20.997], [-10.806, -1.971, 20.999], [-7.858, -0.984, 21.008], [-4.91, -0.005, 21.003], [-5.893, -6.88, 21.003], [-6.878, -3.929, 21.004], [-3.929, -2.948, 21.002], [-9.823, -0.0, 22.803], [-6.878, 0.981, 22.797], [-11.79, -3.933, 22.805], [-8.843, -2.949, 22.804], [-5.893, -1.97, 22.796], [-2.944, -0.986, 22.802], [-7.859, -5.895, 22.794], [-4.909, -4.912, 22.8], [-7.861, -0.986, 23.514], [-4.911, -0.002, 23.504], [-9.827, -4.913, 23.504], [-6.876, -3.932, 23.509], [-3.926, -2.951, 23.507], [-8.841, 1.964, 23.516], [-5.891, -6.879, 23.512], [-10.806, -1.966, 23.515], [-8.352, 0.49, 24.543], [-5.402, 1.474, 24.53], [-10.318, -3.442, 24.539], [-7.364, -2.459, 24.538], [-4.422, -1.478, 24.531], [-1.47, -0.493, 24.542], [-6.387, -5.405, 24.538], [-3.434, -4.423, 24.541], [-9.33, -1.486, 25.253], [-6.382, -0.494, 25.249], [-7.367, 2.459, 25.249], [-8.355, -4.421, 25.243], [-5.399, -3.442, 25.243], [-2.454, -2.458, 25.25], [-3.438, 0.489, 25.249], [-4.421, -6.384, 25.252]]}}], "notes_on_the_results": {"notes": ["in cell 1 the two interfaces together are rich in the semiconductor's anions, as the search could choose among a face's endings and add atoms; a real contact with fewer to draw on could have another barrier", "the search could add or remove atoms at the chemical potentials given, as if from a reservoir, and the interface energy includes what that gained; had the two crystals been their only source, with pure elements left over or the alloy's proportions shifted, the same cells would give 2.23 J/m², or less if those elements reacted in turn", "along (001) this ordered alloy is a stack of pure planes, and the search tried only three of each face's four endings, so which parent compound's layer meets the contact, and a surplus of up to a plane, may come from that limit or from only a slight preference"]}, "run_times": ["structure search with the learned potential PET-MAD, 2 runs (226 to 241 atoms): 691 to 1,385 s each on 16 vCPUs (AMD EPYC, Intel Xeon).", "r²SCAN relaxation in our DFT code (226 atoms): 400 s on 16 vCPUs (AMD EPYC).", "r²SCAN single point in our DFT code (226 atoms): 804 s on 60 vCPUs (Intel Xeon)."]}